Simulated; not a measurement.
{"formula": "Ho3GaS6", "space_group": "Cmc2_1", "property": "surface energy and band edges", "of": {"face": "(1 1 0)", "termination": "S, with Ho at 0.25 Å, S at 0.54 Å and S at 1.05 Å beneath it as cut"}, "method": {"name": "r²SCAN on a slab, with HSE06 for the band edges that are marked so", "program": "our DFT code", "known_error": "In our tests on ten faces, ionisation energies were on average 0.4 eV off in HSE06 and 0.8 in r²SCAN, and up to 1.1 and 1.7 too low (MgO), and seven faces' affinities 0.3 and 0.4 eV off on average, and up to 0.9 and 1.2; the surface energy is untested."}, "notes": ["The band edges are the crystal's own, and leave out the face's states in the gap.", "The cut breaks 11.0 Ho–S (2.70 to 2.76 Å) bonds per nm², for the two new faces together.", "The band edges leave out the 4f levels of Ho, which may really lie in the gap and set the ionisation energy or the affinity.", "The slab is bare and stoichiometric. A learned potential (PET-OMat) chose its cut and starting positions, from which r²SCAN relaxed it, with its middle held. A reconstruction may have been missed.", "The remaining notes are on the crystal's structure and ground state.", "Ho is calculated as trivalent, with its 4f electrons held in the core, so their moment and levels are left out. Its PAW file is pslibrary's, regenerated with an added f projector that was set by agreement with VASP.", "The gap in r²SCAN is usually too narrow, but the 4f levels that are left out, above all Pr's and Tb's, can really lie inside a wide gap, and make the real one narrower still."], "values": {"surface_energy_J_per_m2": 0.65, "ionisation_energy_eV": 6.07, "electron_affinity_eV": 3.59, "ionisation_energy_hse06_eV": 6.43, "electron_affinity_hse06_eV": 3.37, "gap_at_face_eV": 1.62, "filled_surface_states_above_valence_top_eV": 0.86, "tensile_surface_stress_averaged_over_directions_N_per_m": 0.4, "outer_atoms_move_out_from_slab_middle_A": {"S": 0.05}}, "structure": {"cell": {"a": 10.622, "b": 13.193, "c": 6.415}, "sites": [["Ho", "4a", 0, 0.0978, 0], ["Ho", "8b", 0.1848, 0.4006, 0.0896], ["Ga", "4a", 0, 0.299, 0.626], ["S", "4a", 0, 0.2826, 0.275], ["S", "4a", 0, 0.4595, 0.7714], ["S", "8b", 0.1627, 0.0307, 0.2936], ["S", "8b", 0.1656, 0.2325, 0.8054]], "relaxed_in": "r²SCAN", "starting_structure": "a calculated one from the Materials Project", "slab": {"atoms": 60, "thickness_A": 24.8, "surface_cell": {"a": 6.41, "b": 8.47, "gamma": 90.0}}}, "ground_state": {"method": "r²SCAN", "program": "our DFT code", "energy_above_hull_meV_per_atom": 0, "magnetic_order_without_4f_moments": "none"}, "notes_on_the_results": {"notes": ["Another cut of this face gives 0.64 J/m²."]}, "run_times": {"this_property": ["The learned potential PET-OMat, first guess at the structure, which DFT may not use (20 atoms): 9 s on 4 vCPUs (Intel Xeon).", "The learned potential PET-OMat, screening and relaxations of candidate slabs, 4 runs (at most 128 atoms): from 91 s (1 face) to 9.0 min (13 faces) on 16 vCPUs (AMD EPYC), summing to 17 min.", "Our DFT code, r²SCAN relaxation in a fixed cell (40 atoms, 6 k-points, cell with vacuum, 4 steps): 49 s on 4 vCPUs (Intel Xeon 6975P-C).", "Our DFT code, r²SCAN relaxation in a fixed cell, 5 runs (6 k-points, cell with vacuum): from 19 s (40 atoms, 5 steps) to 46 s (60 atoms, 8 steps) on 16 vCPUs (AMD EPYC), summing to 2.5 min.", "Our DFT code, r²SCAN single point, 10 runs: from 22 s (20 atoms, 36 k-points) to 94 s (40 atoms, 12 k-points, cell with vacuum) on 4 vCPUs, summing to 7.0 min.", "Our DFT code, r²SCAN single point, 10 runs: from 24 s (40 atoms, 28 k-points) to 6.8 min (200 atoms, 4 k-points, cell with vacuum) on 16 vCPUs (AMD EPYC), summing to 24 min.", "Our DFT code, r²SCAN single point (200 atoms, 16 k-points, cell with vacuum): 17 min on 32 vCPUs (Intel Xeon).", "Our DFT code, r²SCAN single point with band energies, 3 runs (60 atoms, cell with vacuum): from 53 s (8 k-points, bands at 14 k-points) to 87 s (12 k-points, bands at 16 k-points) on 16 vCPUs (AMD EPYC), summing to 3.5 min.", "Our DFT code, r²SCAN single point with band energies, 2 runs (20 atoms, bands at 1 k-point): 15 s (16 k-points) and 24 s (36 k-points) on 4 vCPUs (AMD EPYC).", "Our DFT code, HSE06 single point with band energies (20 atoms, 36 k-points, bands at 3 k-points): 4.6 min on 16 vCPUs (AMD EPYC).", "Our DFT code, HSE06 single point, 3 runs (40 atoms, 4 k-points, cell with vacuum): 12 to 22 min each on 16 vCPUs (AMD EPYC), summing to 49 min.", "Together these used 37 vCPU-hours.", "These runs were for 6 cuts of its faces together."]}}